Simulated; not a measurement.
{"formula": "La5Pd5Cu2", "space_group": "C2/m", "property": "relaxed structure and formation energy", "method": {"name": "r²SCAN", "program": "dft", "known_error": "On alloys and other crystals with few anions or none in our tests, it missed measured formation enthalpies by 0.05 eV per atom and volumes by 1.5% on average. Its competing phases and elements may have used any of our builds. Put on one zero, their energies agreed within 0.13 meV per atom in nine of ten, but about one magnetic run in fifty ended in another state."}, "notes": ["A learned potential took the relaxation's first steps, and DFT finished it. No distortion of lower symmetry was looked for, except any that an order of spins or orbitals brings, so the crystal may be unstable against one.", "The hull is built from a list of measured and predicted phases of these elements, in the same method. Most of those were relaxed by a learned potential and then loosely by DFT, which in a few left the potential's cell as it was.", "In our tests the cohesive energies of 22 transition metals missed by 0.4 eV per atom on average, and a compound carries its elements' errors in proportion.", "The states at the Fermi level are averaged over about 0.1 eV.", "A label such as La1 counts that element's sites, in the structure's order.", "The formation energy is relative to double hcp La, fcc Pd (ferromagnetic in r²SCAN, unlike the real metal; the moments lower that metal by about 10 meV per Pd atom) and fcc Cu.", "Our list of phases has no other structure of this formula, so none was compared."], "structure": {"cell": {"a": 15.457, "b": 4.104, "c": 11.417, "beta": 128.82}, "sites": [["La", "2a", 0, 0, 0], ["La", "4i", 0.1019, 0, 0.4181], ["La", "4i", 0.1986, 0, 0.8231], ["Pd", "2d", 0, 0.5, 0.5], ["Pd", "4i", 0.2648, 0, 0.3314], ["Pd", "4i", 0.4308, 0, 0.1413], ["Cu", "4i", 0.3588, 0, 0.7417]], "relaxed_in": "r²SCAN", "before_relaxation": {"source": "a calculated one from the Alexandria database", "space_group": "C2/m", "cell": {"a": 15.566, "b": 4.153, "c": 11.426, "beta": 129.15}, "sites": [["La", "2a", 0, 0, 0], ["La", "4i", 0.1024, 0, 0.4188], ["La", "4i", 0.1991, 0, 0.8223], ["Pd", "2d", 0, 0.5, 0.5], ["Pd", "4i", 0.264, 0, 0.331], ["Pd", "4i", 0.4288, 0, 0.1406], ["Cu", "4i", 0.3602, 0, 0.7423]]}}, "values": {"formation_energy_eV_per_atom": -0.672, "energy_above_hull_meV_per_atom": 41, "cohesive_energy_eV_per_atom": 4.67, "band_gap_eV": 0.0, "states_at_fermi_level_per_eV_per_atom": 0.61, "unenhanced_sommerfeld_coefficient_mJ_per_K2_per_mol_of_atoms": 1.45, "density_g_per_cm3": 7.97, "volume_Å3_per_atom": 23.51, "magnetic_order": "none", "dimensions_of_bonding": 3, "is_polar": false, "nearest_neighbours_Å": {"Pd–Cu": 2.56, "Pd–Pd": 2.85, "La–Pd": 2.98, "La–Cu": 3.05}, "neighbours": {"La1": "4 Cu at 3.10 Å, 6 Pd (4 at 3.18 and 2 at 3.41 Å) and 2 La at 3.98 Å", "La2": "7 Pd at 3.04 to 3.27 Å, 3 Cu (2 at 3.05 and 1 at 3.32 Å) and 3 La (1 at 3.62, 1 at 3.87 and 1 at 3.98 Å)", "La3": "7 Pd (5 at 2.98 to 3.12 and 2 at 3.61 Å), 1 Cu at 3.14 Å and 4 La (1 at 3.62 and 3 at 3.87 Å)", "Pd1": "4 Pd (2 at 2.85 and 2 at 3.52 Å) and 8 La (4 at 3.07 and 4 at 3.61 Å)", "Pd2": "2 Cu at 2.56 Å (106° apart), 1 Pd at 2.85 Å and 6 La at 2.98 to 3.41 Å", "Pd3": "1 Cu at 2.63 Å, 7 La at 3.06 to 3.27 Å and 1 Pd at 3.52 Å", "Cu": "3 Pd (2 at 2.56 and 1 at 2.63 Å) and 6 La at 3.05 to 3.32 Å"}, "lowest_mixture_of_other_formulas": [{"formula": "LaPd", "space_group": "Cmcm", "share_of_atoms": 0.75, "formation_energy_eV_per_atom": -0.844, "structure_is_from": "the Materials Project"}, {"formula": "LaPdCu4", "space_group": "Cmmm", "share_of_atoms": 0.25, "formation_energy_eV_per_atom": -0.319, "structure_is_from": "our own calculations"}], "energy_above_that_mixture_meV_per_atom": 41}, "notes_on_the_results": {"notes": ["The relaxed crystal is itself among the listed phases, one from Alexandria.", "No lower state came from starting with parallel or opposed spins."]}, "run_times": {"relaxation_and_ground_state": ["The learned potential PET-MAD, first guess at the structure, which DFT may not use (12 atoms): 12 s on 4 vCPUs (Intel Xeon).", "r²SCAN single point, 11 runs: from 13 s (12 atoms, 120 k-points, light settings) to 1.7 min (24 atoms, 72 k-points, spin-polarised, light settings) on 4 vCPUs, summing to 7.2 min.", "r²SCAN single point, 2 runs (12 atoms): 9 s (120 k-points, spin-polarised, light settings) and 13 s (375 k-points) on 16 vCPUs (AMD EPYC).", "r²SCAN relaxation (12 atoms, 160 k-points, 6 steps): 16 s on 16 vCPUs (AMD EPYC).", "r²SCAN single point with band energies (12 atoms, 180 k-points, bands at 225 k-points): 25 s on 16 vCPUs (AMD EPYC).", "Together these used 46 vCPU-minutes."]}}